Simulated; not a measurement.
{"formula": "TaW14Mo", "space_group": "Cmmm", "property": "core-level shift in X-ray photoemission", "of": {"line": "Mo 3d", "reference": "molybdenum, in space group 229"}, "method": {"name": "r²SCAN without spin–orbit coupling, with a core electron lifted to the Fermi level on one atom in a supercell of 48 atoms, and the valence electrons relaxed (ΔSCF). Our own script subtracts the reference crystal's result", "program": "VASP 6.6.1", "known_error": "In our tests on 43 lines of metals it missed the measured shifts by 0.3 eV on average, and Pd's and Pt's in intermetallics were about 0.6 too high."}, "notes": ["A positive shift is a higher binding energy than the reference's. The initial-state part is from the level's depth in the ground state, and the screening part is positive where the hole is screened less well than in the reference. Satellites, vibrations and surfaces are left out.", "The level's depth is from the crystal's own cell, and the screening part from two runs of the supercell with the same settings, with the hole and without. There the hole's atom is a species of its own, and the others may have softer PAW files.", "The reference was calculated at its measured structure."], "structure": {"cell": {"a": 6.347, "b": 8.978, "c": 8.981}, "sites": [["Ta", "2a", 0, 0, 0], ["W", "2c", 0.5, 0, 0.5], ["W", "2d", 0, 0, 0.5], ["W", "4e", 0.25, 0.25, 0], ["W", "4f", 0.25, 0.25, 0.5], ["W", "8n", 0, 0.2495, 0.2505], ["W", "8o", 0.2513, 0, 0.2519], ["Mo", "2b", 0.5, 0, 0]], "relaxed_in": "r²SCAN", "starting_structure": "a calculated one from the Alexandria database"}, "values": {"binding_energy_from_the_fermi_level_eV": 227.88, "binding_energy_shift_eV": -0.02, "initial_state_part_eV": -0.06, "screening_part_eV": 0.05, "counted_from": "the Fermi level", "reference_counted_from": "the Fermi level"}, "ground_state": {"method": "r²SCAN", "program": "our DFT code", "energy_above_hull_meV_per_atom": 4, "magnetic_order": "none"}, "run_times": {"this_property": ["VASP, r²SCAN ground state with its core levels, 2 runs: 26 s (1 atom, 24×24×24 k-mesh) and 7.0 min (16 atoms, 360 k-points) on 16 vCPUs (AMD EPYC).", "VASP, r²SCAN ΔSCF core-level binding energy from a ground state and a core-hole run, 2 runs: 4.3 min (27 atoms, 4×4×4 k-mesh) and 18 min (48 atoms, 36 k-points) on 16 vCPUs (AMD EPYC).", "Together these used 7.9 vCPU-hours.", "Its runs, timed or not, include those on its reference."]}}